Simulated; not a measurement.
{"what": "Modifying a surface, as before an etch: added O, on bare Pd(111)", "coverage": "12 O atoms in the cell, which is 15.3 per nm², or 1 for each (1×1) cell of the unreconstructed face", "series": "The coverage changes, through 1, 3, 4, 6, 9, 12 and 18 in the cell.", "method": "Plane-wave PAW DFT in our DFT code, with a smooth cutoff centred on 570 eV, a shifted 4×4 mesh, a dipole correction, and Gaussian smearing of 0.2 eV, extrapolated to zero. Slabs and gases were relaxed in r²SCAN+rVV10. RPBE and rev-vdW-DF2 are single points on the r²SCAN+rVV10 structures and lattice, and of those only rev-vdW-DF2 has dispersion. The cell keeps the untreated lattice, so a modified layer can be strained. Energies have no zero-point, thermal or spin–orbit terms, and none is a barrier. Each slab's energy had a search for lower electronic states, spin-polarised ones included. Each gas is the lowest of a few shapes, in each functional's own lowest spin, which needn't be the measured ground state.", "starting_surface": "Pd₆₀, over 78.6 Å². The slab was cut from the bulk crystal, with 5 atomic layers. The lowest 2 are held at the bulk's places.", "search": "Basin hopping with short anneals, on the learned potentials PET-MAD-XS and PET-MAD-S (1.6), which have no spin, tried 24,864 structures, with the added atoms on the surface, in its bonds and beneath it. From the lowest, 200 more were tried on another learned potential. The lowest structures on like materials, at a lower coverage (repeated at other sites) and with other added elements were also tried here, first on a learned potential. The surface's own atoms could move, but none was added or lost. A structure didn't count if a molecule had come off, if two like added atoms had bonded, if one lay among the held atoms, or if it stood over 6 Å above the starting top. DFT calculated 16 of them and relaxed 3, with PET-MAD-S choosing the optimiser's steps. The lowest in this cell needn't be the real surface's form, nor one that it can reach.", "known_errors": "This kind's check against measurements passed for structures, and missed for energies and levels. In r²SCAN+rVV10, 25 bond lengths of adatoms on metals, Si and Ge were off by a mean 1.3% (0.03 Å), and the commonest site was right in all 30 layers, though for I on Ni(100) the lowest structure was a rebuilt one, and not the measured overlayer. It overbound H, O, Cl and I on metals by a mean 12% of the bond to the free atom (0.41 eV in 14 cases, against a mark of 8%), and by 28% in the four with a halogen. On those 14, rev-vdW-DF2 erred by 12% and RPBE by 5%. They take the lowest calculated coverage, which can be below the measured one. In r²SCAN+rVV10, eight changes of a work function, ionisation energy or electron affinity were off by a mean 38% (0.51 eV, against a mark of 25%), and 11 of 12 measured signs were right. The largest error was 87% (2.6 eV), for O on diamond, where the search found a rebuilt layer that the real surface needn't have. Against nine measured enthalpies of reactions among main-group gases, the bare electronic energies were off by a mean 2% (0.16 eV) in r²SCAN+rVV10, 8% in RPBE, 5% in rev-vdW-DF2 and 2% in HSE06. Against four of tungsten's fluorides, which also lack spin–orbit coupling, r²SCAN+rVV10 overbound by a mean 7% (0.9 eV). Removal energies haven't been checked against measurements, and aren't etch rates. They can jump by several eV between coverages, with how well the hole heals. Of about 1,600 whose remaining atoms another calculation also reached, a fifth were over 10% lower with the rest in its lowest known form. RPBE's removal energies can be far below the others'. In one test each on Si, TiN and HfO₂, relaxing the slabs in RPBE at its own volume raised them by 1, 5 and 19% (up to 0.65 eV), which closed under a fifth of that difference. A second search, twice as hard and from another seed, ended over 0.05 eV a cell above or below the first in 3 of 78 plain overlayers, and in 33 of 76 rebuilt layers. Those 33 differed by a median 3% of the mean reaction energy (0.04 eV), and four by over 10%. On the same structures and one k-point, VASP differed from our DFT code by a mean 0.7% in both 173 reaction energies (0.01 eV) and 100 removal energies (0.03 eV). Lower structures can still have been missed. A rebuilt layer's shift of levels depends on the structure that its search ended in, which all the methods share. In 76 such layers a second search moved it by a mean 22% (0.24 eV) in r²SCAN+rVV10, and by up to 2 eV, with a change of sign. It moved 78 plain overlayers' shifts by a mean 4%, and seven of those by 0.05 to 0.5 eV.", "doubts": ["Some of these results are doubtful; see the notes after them."], "lowest_structure_in_r²SCAN+rVV10": "Back bonds broken in the cell: 24. Added atoms that lie beneath a neighbour: 6.", "reaction_energies_eV (negative is downhill)": [{"reaction": "1/2 O₂(g) → O(surface)", "mean_from_the_starting_surface": {"r²SCAN+rVV10": -0.93, "RPBE": -0.31, "rev-vdW-DF2": -0.83}, "methods_on_its_sign": "they agree", "mean_from_9_to_12_in_the_cell": {"r²SCAN+rVV10": -0.77, "RPBE": -0.17, "rev-vdW-DF2": -0.59}}, {"reaction": "O(g) → O(surface)", "mean_from_the_starting_surface": {"r²SCAN+rVV10": -3.76, "RPBE": -3.21, "rev-vdW-DF2": -3.91}, "methods_on_its_sign": "they agree"}, {"reaction": "H₂O(g) → O(surface) + H₂(g)", "mean_from_the_starting_surface": {"r²SCAN+rVV10": 1.55, "RPBE": 2.05, "rev-vdW-DF2": 1.59}, "methods_on_its_sign": "they agree"}], "taking_off_an_atom": {"about": "The energy to take one atom of the surface into the gas, alone or with ligands from within 5 Å. PET-MAD-S ranked up to 12 unlike atoms that have enough within that reach, mostly with only their own and the nearest others, and DFT relaxed what the easiest of those left behind. That had no further search, so each value is an upper bound on its reaction's energy in this cell. A lone atom was taken from a modified site. Bonds and moves are net changes, since a like atom can drop into the hole. Only these products were tried.", "from_this_surface": [{"leaves_as": "Pd(g)", "its_unpaired_electrons_in_r²SCAN+rVV10": 0, "energy_eV": {"r²SCAN+rVV10": 5.21, "RPBE": 3.14, "rev-vdW-DF2": 4.26}, "methods_on_the_sign": "they agree", "bonds_cut": {"Pd–Pd": 6, "Pd–O": 4}, "atoms_tried": 2, "largest_move_of_the_rest_Å": 0.29, "doubts": ["Some of these results are doubtful; see the notes after them."], "notes_on_the_results": {"doubts": ["It's magnetic in r²SCAN+rVV10 (17.2 μB over all atoms) but hardly or not at all in RPBE, so that may be r²SCAN's known excess of magnetism.", "In r²SCAN+rVV10 the program warned of: unconfirmed state.", "In RPBE the program warned of: unconfirmed state.", "In rev-vdW-DF2 the program warned of: unconfirmed state."]}}, {"leaves_as": "PdO(g)", "its_unpaired_electrons_in_r²SCAN+rVV10": 2, "energy_eV": {"r²SCAN+rVV10": 5.62, "RPBE": 3.22, "rev-vdW-DF2": 4.69}, "methods_on_the_sign": "they agree", "bonds_cut": {"Pd–Pd": 6, "Pd–O": 5}, "net_bonds_gained_by_the_rest": {"Pd–O": 1, "Pd–Pd": -2}, "its_ligands": "It had 1 of its 1 ligand already.", "atoms_tried": 2, "largest_move_of_the_rest_Å": 1.1, "doubts": ["Some of these results are doubtful; see the notes after them."], "notes_on_the_results": {"doubts": ["It's magnetic in r²SCAN+rVV10 (16.5 μB over all atoms) but hardly or not at all in RPBE, so that may be r²SCAN's known excess of magnetism.", "In r²SCAN+rVV10 the program warned of: unconfirmed state.", "In RPBE the program warned of: unconfirmed state.", "In rev-vdW-DF2 the program warned of: unconfirmed state."]}}], "from_the_starting_surface": [{"leaves_as": "Pd(g)", "its_unpaired_electrons_in_r²SCAN+rVV10": 0, "energy_eV": {"r²SCAN+rVV10": 5.48, "RPBE": 3.9, "rev-vdW-DF2": 4.99}, "methods_on_the_sign": "they agree", "bonds_cut": {"Pd–Pd": 9}, "atoms_tried": 1, "largest_move_of_the_rest_Å": 0.06, "doubts": ["Some of these results are doubtful; see the notes after them."], "notes_on_the_results": {"doubts": ["It's magnetic in r²SCAN+rVV10 (23.8 μB over all atoms) but hardly or not at all in RPBE, so that may be r²SCAN's known excess of magnetism.", "In r²SCAN+rVV10 the program warned of: unconfirmed state.", "In RPBE the program warned of: unconfirmed state.", "In rev-vdW-DF2 the program warned of: unconfirmed state."]}}]}, "the_modified_layer": {"about": "All in r²SCAN+rVV10, as means over each group. For the surface's own atoms, two numbers are the values before and after the modification. Bonds are judged by distance. A back bond joins two of the starting surface's atoms, other than H and terminal groups, and counts as broken once it's 25% longer or another atom has gone into it. ICOHP (more negative for a stronger covalent bond, and not a bond energy) and the bond order ICOBI come from our DFT code's own, still provisional projection, and compare only between bonds of the same elements. Bader's charges are left out where their basins are in doubt. Löwdin's depend on the projection, and show only trends.", "added_atoms": [{"atoms": "6 O, bonded to 4 Pd, with at least one of those over 0.6 Å above it", "height_over_those_Å": -0.38, "Bader_charge_e": -0.89, "Löwdin_charge_e": -0.74, "O–Pd": {"length_Å": 2.0, "range_Å": [1.96, 2.02], "ICOHP_eV": -2.7, "ICOBI": 0.33}}, {"atoms": "6 O, bonded to 3 Pd", "height_over_those_Å": 1.16, "Bader_charge_e": -0.74, "Löwdin_charge_e": -0.63, "O–Pd": {"length_Å": 1.957, "ICOHP_eV": -3.35, "ICOBI": 0.47}}], "lowest_and_highest_added_atom_over_the_starting_top_Å": [-0.3, 2.04], "mean_distance_to_the_nearest_like_added_atom_Å": {"O": 2.75}, "the_surface's_atoms": [{"atoms": "6 Pd, bonded to 1 O of the added atoms", "rise_Å": -0.06, "Bader_charge_e": [0.03, 0.22], "change_of_Löwdin_charge_e": 0.17, "size_of_the_Hirshfeld_moment_μB": [0.44, 0.38], "back_bonds_an_atom": {"before": 12.0, "kept": 9.0, "broken": 3.0}, "kept_back_bonds": {"to": "Pd", "length_Å": [2.749, 2.739], "ICOHP_eV": [-0.87, -0.93], "ICOBI": [0.141, 0.155]}}, {"atoms": "6 Pd, bonded to 2 O of the added atoms", "rise_Å": 0.79, "Bader_charge_e": [-0.04, 0.46], "change_of_Löwdin_charge_e": 0.39, "size_of_the_Hirshfeld_moment_μB": [0.35, 0.03], "back_bonds_an_atom": {"before": 9.0, "kept": 8.0, "broken": 1.0}, "kept_back_bonds": {"to": "Pd", "length_Å": [2.753, 2.889], "ICOHP_eV": [-0.92, -0.55], "ICOBI": [0.173, 0.104]}}, {"atoms": "6 Pd, bonded to 4 O of the added atoms", "rise_Å": 0.92, "Bader_charge_e": [-0.04, 0.92], "change_of_Löwdin_charge_e": 0.81, "size_of_the_Hirshfeld_moment_μB": [0.35, 0.02], "back_bonds_an_atom": {"before": 9.0, "kept": 6.0, "broken": 3.0}, "kept_back_bonds": {"to": "Pd", "length_Å": [2.751, 2.753], "ICOHP_eV": [-0.96, -0.38], "ICOBI": [0.18, 0.072]}}], "broken_back_bonds_in_the_cell": 24, "the_cell's_net_and_summed_absolute_moments_μB": {"before": [24.22, 24.2], "after": [19.05, 19.0]}}, "levels_eV": {"work_function_before_and_after": {"r²SCAN+rVV10": [5.26, 6.57], "RPBE": [5.03, 6.13], "rev-vdW-DF2": [5.5, 6.56]}, "its_change": {"r²SCAN+rVV10": 1.31, "RPBE": 1.11, "rev-vdW-DF2": 1.06}}, "other_structures": {"others_that_r²SCAN+rVV10_relaxed_to_within_0.01_to_0.2_eV_a_cell": 1}, "structure": {"about": "Relaxed in r²SCAN+rVV10, in Cartesian Å, and without its 36 deepest atoms.", "cell": [[9.529, 0.0, 0.0], [-4.765, 8.253, 0.0], [0.0, 0.0, 28.0]], "added": ["O 0.07 5.38 13.02", "O 2.45 6.76 13.02", "O 7.21 4.01 13.02", "O 4.83 8.13 13.02", "O 4.83 2.63 13.02", "O 2.45 1.26 13.02", "O 8.03 2.60 10.68", "O 0.88 3.97 10.68", "O 3.26 5.35 10.68", "O 5.64 6.72 10.68", "O 5.64 1.22 10.68", "O -1.50 8.10 10.68"], "others": ["Pd -0.71 3.97 11.90", "Pd 4.06 6.73 11.90", "Pd 1.67 5.35 11.90", "Pd 6.44 2.60 11.90", "Pd 4.06 1.22 11.90", "Pd -3.09 8.10 11.90", "Pd -0.69 6.69 11.77", "Pd 1.70 8.06 11.77", "Pd 6.46 5.31 11.77", "Pd 8.84 1.18 11.77", "Pd 4.08 3.93 11.77", "Pd 1.70 2.56 11.77", "Pd 3.18 2.74 8.83", "Pd 0.80 1.36 8.83", "Pd 5.56 4.11 8.83", "Pd 3.18 8.24 8.83", "Pd -1.58 5.49 8.83", "Pd 0.80 6.87 8.83", "Pd 7.94 2.74 8.66", "Pd 0.80 4.12 8.66", "Pd 5.56 1.37 8.66", "Pd 5.56 6.87 8.66", "Pd -1.59 8.24 8.66", "Pd 3.18 5.49 8.66"]}, "notes_on_the_results": {"doubts": ["It's magnetic in r²SCAN+rVV10 (19.0 μB over all atoms) but hardly or not at all in RPBE, so that may be r²SCAN's known excess of magnetism.", "In r²SCAN+rVV10 the program warned of: unconfirmed state.", "In RPBE the program warned of: unconfirmed state.", "In rev-vdW-DF2 the program warned of: unconfirmed state.", "Of the starting surface: It's magnetic in r²SCAN+rVV10 (24.2 μB over all atoms) but hardly or not at all in RPBE, so that may be r²SCAN's known excess of magnetism."]}, "run_times": ["r²SCAN+rVV10 relaxation of the starting surface in our DFT code, with other functionals' single points (60 atoms): 1,795 s on 16 vCPUs (AMD EPYC).", "r²SCAN+rVV10 relaxations of a gas in our DFT code, with other functionals' single points, 6 runs (1 to 3 atoms): 29 to 807 s each on 8 vCPUs (AMD EPYC).", "relaxations with the treatment undone, on the learned potential PET-MAD-S (1.6): 27 s on 32 vCPUs (Intel Xeon).", "r²SCAN+rVV10 relaxations of the surfaces that products leave behind, in our DFT code, with other functionals' single points, 2 runs (59 to 70 atoms): 1,076 to 3,623 s each on 32 vCPUs (AMD EPYC).", "basin hopping on the learned potentials PET-MAD-XS and PET-MAD-S (1.6), 2 runs (72 atoms): 1,704 to 2,699 s each on 16 vCPUs (AMD EPYC).", "random changes to structures, with no calculation: 11 s on 4 vCPUs (AMD EPYC).", "relaxations with a learned potential, and not DFT, 5 runs (72 atoms): 1 to 8 s each on one shared H100.", "r²SCAN+rVV10 relaxations of a coverage's candidates in our DFT code, with other functionals' single points (72 atoms): 3,387 s on 32 vCPUs (AMD EPYC)."]}